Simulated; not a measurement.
{"formula": "CeNpO2Te", "space_group": "I4mm", "property": "altermagnetism and spin splitting", "method": {"name": "r²SCAN", "program": "dft", "known_error": "Its classing of a given order agreed with a second analysis for all 137 antiferromagnets in our tests, so it is as sure as the calculated order and structure."}, "notes": ["These values belong to the calculated collinear order, which may well not be the real one, and another order would have others.", "The values leave out spin–orbit coupling.", "The remaining notes are on the crystal's structure and ground state.", "r²SCAN leaves the 4f electron of trivalent Ce at the Fermi level, which can make an insulator a metal. A partly filled 4f shell has several states in r²SCAN, and a calculation can end in one that is up to 0.1 eV per atom above the lowest.", "A partly filled 5f shell has several states in r²SCAN, and a calculation can end in one that is up to 0.1 eV per atom above the lowest, with another gap and another ranking of the magnetic orders.", "The moments on neptunium are the spins alone, without the orbital moment, which opposes the spin and is usually as large or larger. The real moments on neptunium, and their order, may be quite different, or they may vanish.", "r²SCAN puts the filled 5f levels of neptunium too high and the empty ones too low, so the real gap may be much wider than r²SCAN's, as it was by 1.5 to 2 eV in our tests of three dioxides.", "r²SCAN can choose the wrong magnetic order, or give one to a crystal that really has none."], "caution": "The crystal's structure or ground state is in some doubt; see the notes after the results.", "values": {"is_altermagnet": false, "largest_spin_moment_within_a_sphere_μB": 3.31}, "structure": {"cell": {"a": 4.047, "c": 12.951}, "sites": [["Ce", "2a", 0, 0, 0], ["Np", "2a", 0, 0, 0.3142], ["O", "4b", 0, 0.5, 0.406], ["Te", "2a", 0, 0, 0.6579]], "relaxed_in": "r²SCAN", "starting_structure": "a calculated one from the Alexandria database"}, "ground_state": {"method": "r²SCAN", "program": "dft", "energy_above_hull_meV_per_atom": 1, "magnetic_order": "antiferromagnetic"}, "notes_on_the_results": {"notes": ["In the calculated order, Np spins are opposed in half of the Np–Np pairs at 4.05 Å and in all at 5.72 Å. In the calculated order, Ce spins are opposed in half of the Ce–Ce pairs at 4.05 Å and in all at 5.72 Å. The real crystal's pattern can be another.", "It isn't an altermagnet, since a translation takes one spin's atoms to the other's, which makes the two spins' bands the same at every k-point. None of the orders that were searched is one.", "The remaining notes are on the crystal's structure and ground state.", "In its magnetic order, a distortion strains the crystal by up to 0.8% and shifts atoms by up to 0.04 Å, which is averaged out in the structure that is given."]}}